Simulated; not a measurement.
{"formula": "K2(H6TeO6)(SeO4)", "space_group": "C2/c", "property": "spin–orbit splittings at the band edges", "method": {"name": "r²SCAN with spin–orbit coupling", "program": "dft", "known_error": "In our tests on 11 semiconductors with no atom heavier than tellurium, r²SCAN's split-off energies were typically 5% under the measured ones (in Carrier and Wei, arXiv:cond-mat/0403409), while its gaps are usually too narrow, and its spin splittings have had only one test against measurement (Sakano et al., arXiv:1205.3005)."}, "notes": ["The bands, and so the gap, were made self-consistent with spin–orbit coupling, with no atom moved.", "The crystal has an inversion, which with time reversal keeps every level twofold, so no band's spins are split.", "Coordinates of k are in the reciprocal axes of the conventional cell.", "The remaining notes are on the crystal's structure and ground state.", "The gap in r²SCAN is typically 20 to 30% too narrow, by our tests."], "structure": {"cell": {"a": 11.575, "b": 6.424, "c": 13.753, "beta": 105.98}, "sites": [["K", "8f", 0.1513, 0.1958, 0.6394], ["H", "8f", 0.0951, 0.4824, 0.4326], ["H", "8f", 0.1059, 0.015, 0.8927], ["H", "8f", 0.1618, 0.3009, 0.14], ["Te", "4c", 0.25, 0.25, 0], ["Se", "4e", 0, 0.2878, 0.25], ["O", "8f", 0.0342, 0.4343, 0.1629], ["O", "8f", 0.0982, 0.1113, 0.9474], ["O", "8f", 0.1175, 0.1407, 0.3001], ["O", "8f", 0.1713, 0.4834, 0.4873], ["O", "8f", 0.2326, 0.2208, 0.1353]], "relaxed_in": "r²SCAN", "starting_structure": "a calculated one from the Materials Project"}, "values": {"r²SCAN_gap_without_the_coupling_eV": 4.47, "r²SCAN_gap_with_the_coupling_eV": 4.47, "valence_top_at": "zone-boundary point k = (1, 0, 0)", "conduction_bottom_at": "Γ", "valence_spin_splitting_meV": 0, "valence_spin_splitting_coefficient_α_eV_Å": 0, "conduction_spin_splitting_meV": 0, "conduction_spin_splitting_coefficient_α_eV_Å": 0}, "ground_state": {"method": "r²SCAN", "program": "dft", "energy_above_hull_meV_per_atom": 0, "magnetic_order": "none"}, "notes_on_the_results": {"notes": ["Without the coupling, neither edge is a threefold level that lies clear of the other bands, so no split-off energy is given.", "The remaining notes are on the crystal's structure and ground state.", "The crystal's relaxation began in space group Cc with 40 atoms in the primitive cell, and ended within 0.03 Å of the higher symmetry of space group C2/c."]}, "run_times": {"this_property": ["r²SCAN+SOC single point with band energies (40 atoms, 24 k-points, with a search for the band edges over many further k-points): 30 s on 16 vCPUs (AMD EPYC)."]}}